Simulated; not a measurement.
{"formula": "MgNi2Al", "space_group": "Fm-3m", "property": "optical response and colour of a metal", "method": {"name": "r²SCAN", "program": "dft", "known_error": "In our tests on 21 metals, its reflectance near 633 nm missed the measured one by 4 percentage points in the median, but by 19 to 28 in copper, TiN and AuAl₂, and in an earlier test by 38 in VN."}, "notes": ["The spectrum is that of independent particles, without local fields or spin–orbit coupling. The free electrons' damping isn't calculated, but taken as 0.1 eV. The transitions between bands are smeared by 0.1 eV, and their lifetimes, which would smooth peaks and dips, are left out.", "A reflectance is a flat surface's at normal incidence, and the colour is that of its mirror reflection in daylight. They and ε are means over polarisations. The film is free-standing and has that mean ε, and the sunlight is AM1.5G. The sphere is far smaller than the wavelength, and a value for a range is a mean over photon energy. The dip is the lowest clear local minimum from 390 to 750 nm, and its place is only rough.", "The lowest plasmon is taken as the first energy at which ε₁ rises through zero with an ε₂ under 2, or under 5 if that zero is sharp. The strongest peak of energy loss can lie far higher. Over 8 eV ε₁ often grazes zero, so the plasmon can be many eV wide, and another zero could have counted. Its energy hasn't been tested against measurement."], "caution": "The crystal's structure or ground state is in some doubt; see the notes after the results.", "values": {"unscreened_plasma_energy_of_free_electrons_eV": 6.98, "lowest_plasmon_eV": 16.0, "interband_onset_eV": null, "reflectance_percent": {"450 nm": 43, "550 nm": 44, "633 nm": 51, "650 nm": 52}, "permittivity_at_633_nm": {"ε1": -3.4, "ε2": 10}, "dip_in_reflectance": {"wavelength_nm": 480, "reflectance_percent": 40}, "interband_ε2": {"0.5 eV": 6.1, "0.75 eV": 4.9, "1 eV": 8.0, "1.25 eV": 9.3, "1.5 eV": 9.4, "2 eV": 9.4, "3 eV": 9.1, "5 eV": 6.2}, "plasmonic_quality_−ε1/ε2_at_633_nm": 0.33, "colour_CIELAB": {"L*": 73, "a*": 5, "b*": 3, "C*": 6}, "sunlight_absorbed_by_an_opaque_piece_percent": 37, "daylight_through_a_10_nm_film_percent": 41, "absorption_of_a_small_sphere_in_water_um2_per_um3": {"400 to 700 nm": 24, "700 to 1350 nm": 7.5}, "mean_interband_ε2_from_800_to_2500_nm": 7.5}, "structure": {"cell": {"a": 5.855}, "sites": [["Mg", "4a", 0, 0, 0], ["Ni", "8c", 0.25, 0.25, 0.25], ["Al", "4b", 0.5, 0.5, 0.5]], "relaxed_in": "r²SCAN", "starting_structure": "a calculated one from the Alexandria database"}, "ground_state": {"method": "r²SCAN", "program": "dft", "energy_above_hull_meV_per_atom": 33, "magnetic_order": "none"}, "notes_on_the_results": {"notes": ["The mean ε₁ first rises through zero at 2.43 eV, but with an ε₂ of 9.7 that is too damped to count as a plasmon. The lowest zero that is sharp, or has little loss, is the plasmon at 16.00 eV.", "Up to 8 eV, the mean ε₂ of the transitions between bands has local peaks of 12 at 2.8 eV and 13 at 4.0 eV. It is already over 1 at 0.3 eV, the lowest energy that is looked at, so no onset is given. A clear window, in which it stays under 1 just above the plasmon, is looked for only where the plasmon lies under 5 eV.", "Between 0.5 and 5 eV, a small sphere of it in water absorbs with its most prominent peak at 3.08 eV, where its cross-section for each volume is 35 μm² per μm³ and ε is −0.36 + 8.4i. By 5 eV that cross-section has risen further, to 83. The sphere's plasmon needs ε₁ near −3.5 and a small ε₂.", "The remaining notes are on the crystal's structure and ground state.", "Another structure of this formula, one from Alexandria in space group P4/mmm, lies 18 meV per atom below the crystal."]}, "run_times": {"this_property": ["r²SCAN single point with independent-particle optics (4 atoms, 11×11×11 k-mesh, 53 bands, k·p interpolation between the k-points): 30 s on 4 vCPUs (Intel Xeon)."]}}